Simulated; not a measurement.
{"formula": "TmMo2O7F", "space_group": "P2/c", "property": "relaxed structure and formation energy", "method": {"name": "r²SCAN", "program": "our DFT code", "known_error": "On compounds of trivalent lanthanides with 4f in the core in our tests, it missed measured volumes by 1.5% and five formation enthalpies by 0.1 eV per atom on average. Its competing phases and elements may have used any of our builds. Put on one zero, their energies agreed within 0.13 meV per atom in nine of ten, but about one magnetic run in fifty ended in another state."}, "notes": ["A learned potential took the relaxation's first steps, and DFT finished it. No distortion of lower symmetry was looked for, except any that an order of spins or orbitals brings, so the crystal may be unstable against one.", "The hull is built from a list of measured and predicted phases of these elements, in the same method. Most of those were relaxed by a learned potential and then loosely by DFT, which in a few left the potential's cell as it was.", "A label such as O1 counts that element's sites, in the structure's order.", "Our list of phases has no other structure of this formula, so none was compared.", "Tm is calculated as trivalent, with its 4f electrons held in the core, so their moment and levels are left out. Its PAW file is pslibrary's, regenerated with an added f projector that was set by agreement with VASP.", "Holding 4f in the core leaves false steps in formation energy from one lanthanide to the next. In our tests against measurement, and relative to La₂O₃, the sesquioxides in plain r²SCAN are bound too weakly by 0.4 eV for each Pr, 0.25 for Nd and 0.1 for Sm, and too strongly by up to 0.1 for Tb to Er and 0.2 for Tm. Gd's and Lu's, with 4f in the valence, are 0.15 and 0.2 too weak on that scale. The steps are smaller in alloys. The energy above the hull mostly cancels these steps. A frozen 4f shell overstates the lanthanides' contraction. In our r²SCAN tests against measured cells, insulators' volumes were typically 2% too large with Pr or Nd and 1 to 2% too small with Dy to Tm, against 0.5% too large with Y, La or Lu. Tm's empty 4f level may really lie below the conduction band, and narrow the gap.", "The gap in r²SCAN is usually too narrow, unless a real 4f level lies inside it."], "values": {"formation_energy_eV_per_atom": -2.741, "energy_above_hull_meV_per_atom": 0, "band_gap_eV": 3.36, "gap_is_direct": false, "least_direct_gap_eV": 3.5, "density_g_per_cm3": 5.28, "volume_Å3_per_atom": 14.07, "magnetic_order_without_4f_moments": "none", "dimensions_of_bonding": 3, "is_polar": false, "nearest_neighbours_Å": {"Mo–O": 1.71, "Tm–F": 2.11}, "neighbours": {"Tm": "2 F at 2.11 Å and 5 O (4 at 2.27 and 1 at 2.30 Å) [TmF₂O₅ pentagonal bipyramid]", "Mo": "5 O at 1.71 to 2.17 Å [distorted MoO₅ square pyramid; 1 more O at 2.51 Å]", "O1": "2 Mo at 1.96 Å (136° apart) and 1 Tm at 2.30 Å", "O2": "2 Mo at 1.86 and 2.17 Å and 1 Tm at 2.27 Å", "O3": "1 Mo at 1.74 Å and 1 Tm at 2.27 Å", "O4": "1 Mo at 1.71 Å", "F": "2 Tm at 2.11 Å (180° apart)"}, "shortest_distances_of_other_pairs_Å": {"Mo–Mo": 3.2, "Tm–Mo": 3.53}, "lowest_mixture_of_other_formulas": [{"formula": "TmMoO4F", "space_group": "P2_1/c", "share_of_atoms": 0.636, "formation_energy_eV_per_atom": -3.107, "structure_is_from": "the Materials Project"}, {"formula": "MoO3", "space_group": "P2_1/c", "share_of_atoms": 0.364, "formation_energy_eV_per_atom": -2.069, "structure_is_from": "the Materials Project"}], "energy_above_that_mixture_meV_per_atom": -11}, "structure": {"cell": {"a": 4.211, "b": 6.498, "c": 11.312, "beta": 90.44}, "sites": [["Tm", "2e", 0, 0.2069, 0.25], ["Mo", "4g", 0.0978, 0.3264, 0.5938], ["O", "2e", 0, 0.5614, 0.25], ["O", "4g", 0.0007, 0.3488, 0.0663], ["O", "4g", 0.0174, 0.0715, 0.6292], ["O", "4g", 0.4976, 0.3397, 0.9033], ["F", "2f", 0.5, 0.206, 0.25]], "relaxed_in": "r²SCAN", "before_relaxation": {"source": "a calculated one from the Open Quantum Materials Database", "space_group": "P2/c", "cell": {"a": 4.175, "b": 6.481, "c": 11.33, "beta": 90.43}, "sites": [["Tm", "2e", 0, 0.2086, 0.25], ["Mo", "4g", 0.0977, 0.3245, 0.5935], ["O", "2e", 0, 0.5612, 0.25], ["O", "4g", 0.0011, 0.3469, 0.0672], ["O", "4g", 0.0173, 0.0661, 0.6282], ["O", "4g", 0.4876, 0.3385, 0.9032], ["F", "2f", 0.5, 0.2, 0.25]]}}, "notes_on_the_results": {"notes": ["Through its 5 O and 2 F, Tm shares edges with 2 Mo, and corners with 2 Tm and 4 Mo. Through its 5 O, Mo shares edges with 1 Tm and 1 Mo, and corners with 2 Tm and 1 Mo (Mo–O–Mo 136°).", "The formation energy is relative to hcp Tm (taken without spin, though weak 5d moments would lower that metal by about 25 meV per atom in r²SCAN with 4f frozen), bcc Mo, O₂ molecules and F₂ molecules.", "The MoO₃ in the mixture lies 28 meV per atom below a measured form, which is in space group Pnma (COD 9014987).", "The relaxed crystal is itself among the listed phases, one built by analogy with a form of YMo₂O₇F.", "No moments survive from a start with parallel spins.", "The band gap is indirect, from a point near k = (0.5, 0.25, 0) to the zone-boundary point k = (0, 0.5, 0). The least direct gap lies at a point near k = (0.5, 0.29, 0). Here k is in the reciprocal axes of the conventional cell."]}, "run_times": {"relaxation_and_ground_state": ["The learned potential PET-OMat, first guess at the structure, which DFT may not use (22 atoms): 9 s on 4 vCPUs (Intel Xeon).", "Our DFT code, r²SCAN single point (22 atoms, 30 k-points, spin-polarised): 22 s on 4 vCPUs (Intel Xeon).", "Our DFT code, r²SCAN single point (22 atoms, 120 k-points): 10 s on 16 vCPUs (Intel Xeon).", "Our DFT code, r²SCAN relaxation (22 atoms, 30 k-points, 8 steps): 14 s on 16 vCPUs (Intel Xeon).", "Our DFT code, r²SCAN single point with band energies (22 atoms, 30 k-points, bands at 73 k-points): 23 s on 16 vCPUs (Intel Xeon).", "Our DFT code, r²SCAN single point with band energies (22 atoms, 30 k-points, bands at 14 k-points): 13 s on 4 vCPUs (Intel Xeon).", "Together these used 15 vCPU-minutes."]}}